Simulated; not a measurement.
{"formula": "Ni3Mn2Nb(PO4)6", "space_group": "P1", "property": "refractive index and optical absorption", "method": {"name": "r²SCAN+U by independent particles, moved to HSE06's gap, without excitons, local fields, phonons or spin–orbit coupling", "program": "dft", "known_error": "We have no test on magnets, and in our tests on 54 other crystals with direct gaps over 1.2 eV, it missed the refractive index measured below the gap by 3% on average."}, "notes": ["HSE06 can hold up moments and open a false gap in a compound that is really a metal, as many with one d electron or a mixed valence are.", "The onsets share the error of HSE06's gap. In our tests on 44 magnetic insulators of 3d metals, HSE06 missed the measured gap, mostly an edge of absorption, by 0.7 eV on average, and was usually too wide.", "Coordinates of k are in the reciprocal axes of the conventional cell.", "The remaining notes are on the crystal's structure and ground state.", "In our tests on oxides, the gap in r²SCAN with a U missed measured ones by 0.5 eV on average, and was about as often too wide as too narrow.", "r²SCAN+U can choose the wrong magnetic order, or give one to a crystal that really has none.", "With a U, an order of the d orbitals can distort a crystal far more than it really does."], "caution": "Some of these results are doubtful; see the notes after them.", "structure": {"cell": {"a": 8.283, "b": 8.288, "c": 8.584, "alpha": 118.1, "beta": 92.6, "gamma": 117.57}, "sites": [["Ni", "1a", 0, 0, 0], ["Ni", "1a", 0.216, 0.5783, 0.799], ["Ni", "1a", 0.4952, 0.0025, 0.4986], ["Mn", "1a", 0.3587, 0.2946, 0.6588], ["Mn", "1a", 0.8505, 0.2733, 0.1352], ["Nb", "1a", 0.7144, 0.5877, 0.3034], ["P", "1a", 0.1184, 0.8194, 0.623], ["P", "1a", 0.2914, 0.5034, 0.1098], ["P", "1a", 0.4111, 0.0736, 0.1851], ["P", "1a", 0.5992, 0.7809, 0.6933], ["P", "1a", 0.8137, 0.4978, 0.8988], ["P", "1a", 0.9017, 0.1007, 0.4042], ["O", "1a", 0.0467, 0.9363, 0.7635], ["O", "1a", 0.091, 0.3172, 0.0804], ["O", "1a", 0.1009, 0.2423, 0.5558], ["O", "1a", 0.181, 0.6954, 0.6596], ["O", "1a", 0.2587, 0.1121, 0.1432], ["O", "1a", 0.2734, 0.9976, 0.596], ["O", "1a", 0.3029, 0.4587, 0.9181], ["O", "1a", 0.3215, 0.7155, 0.257], ["O", "1a", 0.3936, 0.8706, 0.0377], ["O", "1a", 0.4214, 0.121, 0.3842], ["O", "1a", 0.4459, 0.5831, 0.6948], ["O", "1a", 0.4592, 0.4885, 0.1828], ["O", "1a", 0.5244, 0.8832, 0.6337], ["O", "1a", 0.6095, 0.3299, 0.7415], ["O", "1a", 0.6218, 0.2674, 0.2185], ["O", "1a", 0.6815, 0.6758, 0.5407], ["O", "1a", 0.7488, 0.1298, 0.4714], ["O", "1a", 0.753, 0.9575, 0.8873], ["O", "1a", 0.7882, 0.4471, 0.0604], ["O", "1a", 0.8362, 0.8574, 0.3246], ["O", "1a", 0.8561, 0.7226, 0.9802], ["O", "1a", 0.9221, 0.1403, 0.2449], ["O", "1a", 0.9599, 0.6437, 0.4197], ["O", "1a", 0.9634, 0.457, 0.8363]], "relaxed_in": "r²SCAN+U (U = 2.4 eV on Ni and 1.7 eV on Mn)", "starting_structure": "a calculated one from the Materials Project"}, "values": {"refractive_index_at_long_wavelengths": 2.82, "electronic_permittivity": 7.96, "refractive_index_at_589_nm": 1.29, "refractive_index_at_589_nm_by_polarisation": {"at 40° from a": 1.05, "at 48° from c": 1.21, "at 54° from b": 1.67}, "birefringence_at_long_wavelengths": 1.081, "birefringence_at_589_nm": 0.615, "abbe_number": null, "onset_of_direct_absorption_at_1_per_μm_eV": 0.79, "onset_above_band_gap_eV": 0.09, "onset_of_direct_absorption_at_10_per_μm_eV": 0.83, "direct_absorption_at_589_nm_per_μm": 13, "efficiency_of_an_ideal_solar_cell_0.5_μm_thick_by_direct_absorption_percent": 21.4}, "ground_state": {"method": "r²SCAN+U", "program": "dft", "energy_above_hull_meV_per_atom": 117, "magnetic_order": "ferromagnetic"}, "notes_on_the_results": {"notes": ["Every transition is moved up by 0.59 eV, which makes the least direct gap 0.79 eV, as in HSE06. The band gap in HSE06 is 0.70 eV, and without a phonon or the flip of a spin nothing is absorbed between the two.", "The transition across r²SCAN+U's least direct gap, at a point near k = (0.33, −0.27, 0.36), is weak: its Kane energy 2|p|²/m is 0.12 eV, as a mean over polarisations. No transition at that point up to 3.0 eV higher has a mean Kane energy of 1 eV. But absorption is strong just above that gap, so the transition across the least direct gap doesn't describe the edge.", "Up to 8 eV, the mean ε₂, smoothed by 0.1 eV, has peaks of 11 at 0.9 eV and 1.8 at 5.0 eV.", "Light of 589 nm lies above the direct gap, so the index there is the real part of a complex one, which we haven't tested and which can change fast with the wavelength. The mean index rises by 0.0705 from 656 to 486 nm, for an Abbe number of 4.2, which doesn't count, since the crystal absorbs at or near those wavelengths.", "Sunlight (AM1.5G) offers 60.6 mA/cm² above the band gap of 0.70 eV, of which a film 500 nm thick on a mirror, with no reflection at its front, absorbs 55.0 by direct transitions. With only the radiative loss of a perfect absorber with that gap, a film's efficiency would be 21.4%. That is as uncertain as the absorption near the edge.", "The shift exceeds the gap that it corrects, so the strength of the absorption near the edge is uncertain. Where that absorption is strong, the index is uncertain too, even at long wavelengths. In a magnet one shift for all transitions is crude, and those within an ion's own shell, which colour many such crystals, are missing.", "The remaining notes are on the crystal's structure and ground state.", "The crystal's relaxation began in space group R3 with 36 atoms in the primitive cell, and didn't keep that symmetry."]}, "run_times": {"this_property": ["HSE06 single point with band energies, 4 runs (36 atoms, 3×3×3 k-mesh, spin-polarised): from 2.6 min (bands at 10 k-points) to 3.6 min (bands at 15 k-points) on 32 vCPUs (AMD EPYC), summing to 13 min.", "PBEsol+U single point, 2 runs (36 atoms, 8 k-points, spin-polarised): 26 to 30 s each on 4 vCPUs (AMD EPYC).", "PBEsol+U search for the lowest filling of the orbitals (36 atoms, 8 k-points, spin-polarised, light settings): 4.3 min on 4 vCPUs (AMD EPYC).", "r²SCAN+U single point with independent-particle optics (36 atoms, 5×5×5 k-mesh, 270 bands, k·p interpolation between the k-points, spin-polarised): 6.9 min on 16 vCPUs (AMD EPYC).", "r²SCAN+U single point with independent-particle optics (36 atoms, 5×5×5 k-mesh, 1 k-point for the optics, 71 empty bands, spin-polarised): 6.9 min on 16 vCPUs (AMD EPYC).", "Together these used 11 vCPU-hours."]}}